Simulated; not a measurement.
{"formula": "IrCu3Zn", "space_group": "P2_1/m", "property": "orbital make-up of the electronic states", "method": {"name": "r²SCAN, with Löwdin's projections of the states", "program": "our DFT code", "known_error": "In our tests on 61 crystals, our DFT code and VASP agreed within 0.05 eV on a centre and 1 point on a share nine times in ten, but another choice of orbitals often changes a share by 10 to 60% of itself, and typically moves a centre by 0.1 eV, or by 0.3 for an early metal's d and 0.7 for a metal's p."}, "notes": ["Our DFT code projects the states on free atoms' orbitals, made orthogonal by Löwdin's method, and our own script averages over energy, so counts and shares are approximate.", "A shell's centre is the mean energy of the middle 80% of its filled states, over all its element's atoms, and its marks are the means around their 10% and 90% points. Its count includes its share of the bonds, so a formally empty shell has one too.", "In our tests against measurement (in arXiv:1505.05245 and arXiv:2007.11150), r²SCAN put the d states of Zn and Cd 1.6 to 3.2 eV too high.", "Energies are from the Fermi level, and states are counted down to −12 eV, or −17 for Zn 3d. A shell may have gaps between its marks, so its centre is a mean and needn't be a level. Weight in a distant band can pull a mark far out, and the centre too.", "Densities of states are of both spins, and are converged to about 5%, except beside narrow peaks and in dips. Those at the Fermi level are averaged over about 0.1 eV, so beside a steep edge they take in its tail.", "The rest of the states lies in shells that aren't named, such as most elements' outer s, or in no orbital, as between the atoms. Most metals' empty p shells aren't projected on, so their neighbours' counts and shares take in part of that weight.", "These states are calculated without spin–orbit coupling, which would split Ir 5d."], "structure": {"cell": {"a": 4.47, "b": 4.275, "c": 6.875, "beta": 107.47}, "sites": [["Ir", "2e", 0.2377, 0.25, 0.2914], ["Cu", "2e", 0.026, 0.25, 0.8944], ["Cu", "2e", 0.4246, 0.25, 0.6903], ["Cu", "2e", 0.8404, 0.25, 0.507], ["Zn", "2e", 0.6471, 0.25, 0.1031]], "relaxed_in": "r²SCAN", "starting_structure": "a calculated one from the Alexandria database"}, "values": {"filled_shells": {"Ir 5d": {"electrons_per_atom": 8.5, "centre_eV": -2.53, "lower_mark_eV": -5.2, "upper_mark_eV": -0.5}, "Cu 3d": {"electrons_per_atom": 9.8, "centre_eV": -2.96, "lower_mark_eV": -4.5, "upper_mark_eV": -1.5}, "Zn 3d": {"electrons_per_atom": 10.0, "centre_eV": -7.56, "lower_mark_eV": -7.9, "upper_mark_eV": -6.8}}, "states_at_the_fermi_level_per_eV_per_atom": 0.4, "mean_states_per_eV_per_atom_in_ranges_from_the_fermi_level": {"−1.5 to 0 eV": 0.91, "−0.3 to 0 eV": 0.49, "0 to 0.3 eV": 0.37, "0 to 1.5 eV": 0.32}, "shares_at_the_fermi_level_percent": {"Ir 5d": 39, "Cu 3d": 24, "Zn 3d": 1, "the rest": 37}, "states_at_the_fermi_level_per_eV_per_atom_of_its_element": {"Ir 5d": 0.78, "Cu 3d": 0.16, "Zn 3d": 0.011}}, "ground_state": {"method": "r²SCAN", "program": "our DFT code", "energy_above_hull_meV_per_atom": 105, "magnetic_order": "none"}, "notes_on_the_results": {"notes": ["Within 1.5 eV of the Fermi level the density of states, per eV and atom and averaged over about 0.1 eV, is highest (1.57) at −0.80 eV. It stays above half of that from −1.28 to −0.43 eV. Within 1.5 eV of the Fermi level it is lowest (0.27) at +1.45 eV."]}, "run_times": {"this_property": ["Our DFT code, r²SCAN single point with density of states (10 atoms, 384 k-points, 2,400-point k-mesh for the density of states): 60 s on 16 vCPUs (Intel Xeon)."]}}